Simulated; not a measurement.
{"material": "amorphous Zn₆₅In₂₂W₇Si₆ oxide", "family": "amorphous oxide semiconductors", "design": {"base": "Zn", "second": "Si", "second_percent": 6, "third": "In", "third_percent": 22, "fourth": "W", "fourth_percent": 7}, "nominal_atomic_percent": {"In": 9.52, "O": 56.71, "Si": 2.6, "W": 3.03, "Zn": 28.14}, "method": "One cell of this glass, which learned potentials quenched from the melt and DFT then relaxed. One cell's values scatter about the glass's. Springs kept the hot anions from pairing. So fast a quench leaves more disorder than a real glass has, and the composition may really crystallise or unmix. VASP then calculated the cells in r²SCAN+rVV10 at one k-point, without spin. A cell counts as relaxed if no force is over 0.15 eV/Å. A learned potential proposes how the ions follow a strain or a field, and directions in which it slides are pinned. That can leave one cell's modulus a fifth too high. The moduli are Voigt's averages, an upper bound. Neighbours are counted within 1.32 times the cation's usual distance to its three nearest anions, and their means are over the cations. The mean bond length averages each kind of bond's median. The formation energy is from the elements' crystals and molecules, whose runs had their own cutoff and k-meshes, with no correction. The electrons' responses are plain r²SCAN's. The spectrum is of independent electrons on a finer mesh, with the empty bands raised by HSE06's shift. Tauc's line is fitted where α is 30,000 to 200,000 per cm, and no gap is given where it ends well below the cells' lowest transitions. The index is at 633 nm, from ε∞ in a finite field, with that spectrum's dispersion.", "check_against_measurements": {"summary": "Against measurements on dense films and bulk glasses of oxides and oxynitrides, this method's mean error, and its root-mean-square error in a change, were: density 1% low and 5% (45 cases); Young's modulus 18% low and 21% (29 cases); index 1% high and 3% (34 cases); dielectric constant κ 3% low and 37% (76 cases); Tauc gap 13% low and 23% (31 cases, and 1 with no value). Over amorphous materials of all sorts, they were 1% high and 2% for 50 bond lengths, and 1% high and 13% for 53 coordination numbers. No formation energy or thermal conductivity was compared.", "properties": {"density": {"bar": "met", "least_change_taken_as_resolved": "12%"}, "Young's modulus": {"bar": "missed, with an error in a change of 21% (23% among films), against a bar of 11% and 64% for predicting no change", "least_change_taken_as_resolved": "26%"}, "refractive index": {"bar": "missed, with an error in a change of 4.1% among films, against a bar of 3.5% and 19% for predicting no change", "least_change_taken_as_resolved": "7%"}, "dielectric constant κ": {"bar": "missed, with an error in a change of 37% (45% among films), against a bar of 15% and 90% for predicting no change", "least_change_taken_as_resolved": "57%"}, "mean bond length": {"bar": "missed, with an error in a change of 2.7% among films, against a bar of 2% and 22% for predicting no change", "least_change_taken_as_resolved": "4%"}, "mean coordination number": {"bar": "missed, with an error in a change of 13% (15% among films), against a bar of 10% and 69% for predicting no change", "least_change_taken_as_resolved": "17%"}}}, "atoms_in_the_cell": {"In": 10, "O": 56, "Si": 2, "W": 3, "Zn": 28}, "density_g_per_cm3": 5.883, "youngs_modulus_gpa": 73.981, "mean_coordination": 4.581, "mean_bond_length_angstrom": 2.015, "formation_energy_ev_per_atom": -1.767, "bulk_modulus_gpa": 84.131, "shear_modulus_gpa": 27.331, "failures": [], "structure_from_the_learned_potential": {"cubic_cell_side_angstrom": 10.847, "positions_angstrom": {"In": [[2.001, 9.33, 2.287], [2.453, 8.489, 5.25], [5.648, 9.504, 5.671], [2.983, 0.066, 8.041], [8.616, 9.627, 10.194], [4.282, 7.001, 2.931], [6.277, 9.349, 2.158], [10.817, 0.904, 8.012], [10.727, 3.84, 3.879], [6.683, 3.906, 9.58]], "O": [[3.803, 9.368, 6.933], [2.093, 10.352, 4.177], [9.909, 4.716, 0.373], [10.802, 8.902, 2.284], [9.465, 10.628, 4.336], [7.508, 8.522, 5.757], [5.954, 0.521, 1.25], [2.188, 7.533, 3.316], [6.189, 10.455, 3.869], [4.975, 3.871, 6.282], [9.683, 7.599, 10.169], [4.265, 8.806, 1.686], [4.332, 1.376, 5.311], [3.56, 2.363, 0.789], [6.404, 7.36, 2.983], [1.801, 2.78, 3.753], [7.256, 5.417, 4.582], [9.233, 10.329, 8.128], [4.1, 7.064, 9.513], [9.428, 1.889, 6.677], [5.727, 6.422, 7.112], [1.765, 4.247, 10.015], [5.877, 3.151, 2.83], [9.119, 6.85, 7.144], [9.082, 2.743, 3.452], [7.447, 5.809, 9.734], [4.207, 10.244, 9.79], [9.05, 7.128, 3.595], [7.305, 2.743, 0.43], [2.232, 0.185, 1.224], [0.514, 2.463, 0.904], [4.034, 5.283, 4.213], [4.717, 4.125, 10.089], [7.751, 8.595, 0.946], [6.857, 2.724, 7.932], [1.702, 9.2, 8.67], [6.821, 2.091, 5.32], [1.784, 1.333, 9.215], [10.731, 9.897, 10.38], [6.21, 0.206, 7.106], [0.703, 5.271, 2.709], [2.399, 6.765, 6.494], [4.208, 1.857, 8.031], [8.601, 0.438, 1.138], [1.848, 7.827, 0.274], [10.112, 4.339, 8.668], [3.711, 5.424, 1.547], [7.251, 0.521, 9.796], [7.056, 8.663, 8.915], [0.221, 8.421, 5.55], [10.053, 2.017, 9.643], [4.474, 8.0, 4.809], [1.392, 0.607, 6.511], [10.733, 4.825, 5.697], [7.813, 5.436, 1.969], [0.725, 6.83, 8.666]], "Si": [[7.283, 1.109, 0.474], [7.651, 6.36, 3.305]], "W": [[0.034, 3.607, 10.311], [0.67, 8.205, 9.827], [5.439, 2.198, 6.633]], "Zn": [[0.355, 10.395, 5.169], [2.499, 4.858, 3.133], [9.917, 3.701, 6.907], [4.088, 0.524, 0.532], [9.304, 6.078, 8.885], [9.199, 8.645, 4.8], [0.779, 0.7, 10.823], [8.153, 6.717, 0.527], [3.115, 7.725, 7.984], [5.752, 1.412, 3.643], [5.689, 4.268, 4.411], [3.302, 5.531, 10.477], [3.865, 8.54, 10.689], [7.95, 1.043, 7.844], [8.448, 8.693, 7.449], [0.146, 7.076, 2.909], [2.084, 2.079, 2.0], [4.775, 3.763, 1.32], [8.63, 1.476, 4.868], [2.446, 1.33, 4.907], [9.537, 10.262, 2.406], [6.038, 6.983, 8.891], [4.229, 6.149, 5.973], [5.873, 10.201, 8.842], [0.283, 6.606, 6.513], [7.831, 3.503, 2.23], [3.23, 2.767, 9.667], [7.4, 6.505, 6.216]]}}, "structure_relaxed_by_dft": {"cubic_cell_side_angstrom": 10.816, "positions_angstrom": {"In": [[2.006, 9.292, 2.279], [2.444, 8.439, 5.243], [5.629, 9.48, 5.652], [2.957, 0.075, 8.016], [8.588, 9.598, 10.16], [4.285, 6.98, 2.941], [6.285, 9.329, 2.155], [10.778, 0.93, 7.995], [10.699, 3.811, 3.849], [6.665, 3.911, 9.535]], "O": [[3.802, 9.357, 6.918], [2.102, 10.302, 4.173], [9.856, 4.742, 0.382], [10.78, 8.864, 2.275], [9.436, 10.579, 4.315], [7.481, 8.495, 5.738], [5.938, 0.521, 1.244], [2.184, 7.485, 3.313], [6.183, 10.432, 3.864], [4.923, 3.871, 6.274], [9.649, 7.595, 10.123], [4.259, 8.799, 1.708], [4.326, 1.356, 5.287], [3.551, 2.375, 0.782], [6.397, 7.346, 2.988], [1.795, 2.772, 3.746], [7.243, 5.383, 4.58], [9.224, 10.298, 8.107], [4.104, 7.056, 9.503], [9.398, 1.875, 6.642], [5.71, 6.372, 7.12], [1.741, 4.253, 9.986], [5.858, 3.139, 2.802], [9.098, 6.823, 7.103], [9.06, 2.708, 3.429], [7.431, 5.802, 9.724], [4.176, 10.222, 9.761], [9.039, 7.087, 3.579], [7.281, 2.751, 0.411], [2.22, 0.194, 1.236], [0.483, 2.472, 0.915], [4.015, 5.252, 4.204], [4.699, 4.126, 10.033], [7.762, 8.572, 0.961], [6.84, 2.729, 7.889], [1.68, 9.168, 8.61], [6.798, 2.105, 5.29], [1.761, 1.336, 9.197], [10.701, 9.864, 10.363], [6.192, 0.218, 7.073], [0.694, 5.232, 2.663], [2.398, 6.726, 6.511], [4.191, 1.85, 8.01], [8.577, 0.45, 1.135], [1.875, 7.834, 0.281], [10.058, 4.32, 8.644], [3.728, 5.434, 1.537], [7.22, 0.524, 9.755], [7.039, 8.653, 8.887], [0.233, 8.39, 5.55], [9.988, 2.017, 9.629], [4.465, 7.965, 4.811], [1.386, 0.623, 6.495], [10.708, 4.801, 5.663], [7.77, 5.407, 1.962], [0.726, 6.778, 8.672]], "Si": [[7.262, 1.118, 0.461], [7.632, 6.329, 3.302]], "W": [[0.01, 3.616, 10.293], [0.678, 8.183, 9.798], [5.422, 2.194, 6.607]], "Zn": [[0.354, 10.37, 5.161], [2.489, 4.858, 3.108], [9.841, 3.703, 6.875], [4.07, 0.535, 0.536], [9.26, 6.067, 8.85], [9.179, 8.604, 4.787], [0.755, 0.708, 10.813], [8.198, 6.683, 0.542], [3.152, 7.725, 7.966], [5.73, 1.406, 3.598], [5.673, 4.247, 4.387], [3.274, 5.528, 10.448], [3.871, 8.523, 10.682], [7.929, 1.042, 7.82], [8.438, 8.669, 7.42], [0.153, 7.036, 2.906], [2.081, 2.081, 1.989], [4.783, 3.771, 1.293], [8.584, 1.447, 4.844], [2.442, 1.327, 4.893], [9.508, 10.215, 2.38], [6.027, 6.974, 8.89], [4.203, 6.044, 5.998], [5.835, 10.177, 8.802], [0.296, 6.566, 6.506], [7.824, 3.479, 2.207], [3.21, 2.772, 9.628], [7.366, 6.485, 6.202]]}}, "run_times": ["melt and quench on the learned potential PET-MAD-S 1.6 (with VASP's single points, to correct its pressure), 6 runs (97 to 104 atoms): 2,685 to 5,047 s each on 16 vCPUs (AMD EPYC).", "r²SCAN+rVV10 relaxation in VASP, 6 runs (97 to 104 atoms): 2,247 to 17,634 s each on 16 vCPUs (AMD EPYC, Intel Xeon).", "r²SCAN response to a field in VASP, 3 runs (97 to 104 atoms): 1,554 to 5,246 s each on 16 vCPUs (AMD EPYC, Intel Xeon).", "r²SCAN+rVV10 force constants in VASP, 3 runs (97 to 104 atoms): 1,653 to 2,263 s each on 16 vCPUs (AMD EPYC).", "r²SCAN+rVV10 elastic constants in VASP, 4 runs (97 to 104 atoms): 2,389 to 14,901 s each on 16 vCPUs (AMD EPYC, Intel Xeon).", "HSE06 levels in VASP, 3 runs (97 to 104 atoms): 309 to 430 s each on 16 vCPUs (AMD EPYC).", "r²SCAN optical spectrum in VASP, 3 runs (97 to 104 atoms): 1,546 to 4,294 s each on 16 vCPUs (AMD EPYC, Intel Xeon)."]}